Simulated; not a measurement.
{"formula": "K2Cd(SeO3)2", "space_group": "R-3m", "property": "Seebeck coefficient against doping and temperature", "of": {"carriers": "holes"}, "method": {"name": "Boltzmann equation at a constant relaxation time, on r²SCAN's bands with spin–orbit coupling", "program": "The DFT code and BoltzTraP2 26.3.1", "known_error": "In our only tests with gaps over 1 eV in r²SCAN, on three oxides and TiCoSb, whose gaps reach 2.2 eV, it fell short of all 14 measured coefficients, typically by a third."}, "notes": ["BoltzTraP2 interpolated the bands from 48 k-points that symmetry leaves distinct, and misses further points near the edges by about 1 meV.", "Each mass is that of one parabolic band with as many holes and the same conductivity or Seebeck coefficient.", "The values without an axis are for grains of all orientations side by side.", "While one sign of carrier conducts, the coefficient depends on how the relaxation time changes with energy, and not on its length. The second set of values has scattering in proportion to the density of states, which in doped crystals missed measurements by more, nearly always falling short, and sometimes had the wrong sign.", "Doping only moves the Fermi level in the static crystal's bands, which is crude at 10²¹ per cm³. Phonon drag and polarons are left out, and whether the crystal can be so doped or so heated isn't calculated.", "The remaining notes are on the crystal's structure and ground state.", "The gap in r²SCAN is typically 20 to 30% too narrow, by our tests."], "caution": "Some of these results are doubtful; see the notes after them.", "structure": {"cell": {"a": 5.699, "c": 18.914}, "sites": [["K", "6c", 0, 0, 0.196], ["Cd", "3a", 0, 0, 0], ["Se", "6c", 0, 0, 0.3762], ["O", "18h", 0.1561, 0.8439, 0.5861]], "relaxed_in": "r²SCAN", "starting_structure": "a measured one from the Crystallography Open Database"}, "values": {"net_doping_per_cm3": [1e+18, 1e+19, 1e+20, 1e+21], "seebeck_coefficient_microvolt_per_K": {"300 K": [794, 595, 397, 195], "600 K": [818, 620, 421, 218], "900 K": [840, 642, 443, 243]}, "seebeck_coefficient_with_scattering_by_density_of_states_microvolt_per_K": {"300 K": [811, 612, 414, 217], "600 K": [852, 654, 455, 254], "900 K": [866, 668, 469, 268]}, "seebeck_coefficient_by_axis_microvolt_per_K": {"a": {"300 K": [794, 596, 397, 196], "600 K": [820, 621, 422, 220], "900 K": [841, 643, 444, 244]}, "c": {"300 K": [786, 588, 389, 182], "600 K": [798, 600, 401, 196], "900 K": [827, 629, 430, 231]}}, "conductivity_over_relaxation_time_1e18_per_ohm_m_s": {"300 K": [0.0031, 0.031, 0.31, 3.0], "600 K": [0.0024, 0.024, 0.24, 2.3], "900 K": [0.002, 0.02, 0.2, 1.9]}, "conductivity_over_relaxation_time_by_axis_1e18_per_ohm_m_s": {"a": {"300 K": [0.0043, 0.043, 0.43, 4.1], "600 K": [0.0034, 0.034, 0.34, 3.3], "900 K": [0.0029, 0.029, 0.28, 2.7]}, "c": {"300 K": [0.0007, 0.007, 0.07, 0.67], "600 K": [0.00048, 0.0048, 0.048, 0.45], "900 K": [0.00037, 0.0037, 0.037, 0.34]}}, "fermi_level_below_the_valence_band_top_eV": {"300 K": [-0.19, -0.13, -0.07, -0.01], "600 K": [-0.42, -0.3, -0.18, -0.05], "900 K": [-0.65, -0.48, -0.3, -0.11]}, "conductivity_mass_in_electron_masses": {"300 K": [9.0, 9.0, 9.0, 9.4], "600 K": [12, 12, 12, 12], "900 K": [14, 14, 14, 15]}, "seebeck_mass_in_electron_masses": {"300 K": [10, 10, 10, 9.2], "600 K": [6.2, 6.2, 6.1, 5.6], "900 K": [4.9, 4.9, 4.9, 4.6]}, "highest_power_factor_over_relaxation_time_1e10_W_per_m_K2_s": {"300 K": 11, "600 K": 11, "900 K": 11}, "doping_at_that_power_factor_per_cm3": {"300 K": 1e+21, "600 K": 1e+21, "900 K": 1e+21}, "seebeck_coefficient_at_that_power_factor_microvolt_per_K": {"300 K": 195, "600 K": 218, "900 K": 243}, "gap_of_these_bands_eV": 4.48}, "ground_state": {"method": "r²SCAN", "program": "dft", "energy_above_hull_meV_per_atom": 0, "magnetic_order": "none"}, "notes_on_the_results": {"notes": ["The holes are so heavy that they may hop rather than move in bands, which the calculation assumes.", "The bands have a gap of 4.48 eV, against a gap of 4.48 eV without spin–orbit coupling.", "Within 0.3 eV of their top, the valence bands have maxima at a point near k = (0.37, 0.26, 0.5) (2 valleys). Here k is in the reciprocal axes of the conventional cell. Valleys with a barrier of under 15 meV between them count as one.", "The highest power factor is sought among the dopings of 10¹⁷ to 10²¹ per cm³ that give the coefficient the carriers' own sign, and leave the Fermi level within 0.5 eV of the gap. At 300, 600 and 900 K it is still rising at one of those limits."]}, "run_times": {"this_property": ["r²SCAN+SOC single point with band energies, 3 runs (11 atoms, 4×4×4 k-mesh): from 6 s (bands at 8 k-points) to 18 s (bands at 32 k-points) on 16 vCPUs, summing to 35 s.", "BoltzTraP2, band interpolation and Boltzmann transport (11 atoms, 12 bands, 48 irreducible k-points): 5 s on 4 vCPUs (AMD EPYC).", "BoltzTraP2, band interpolation and search for valleys (11 atoms, 12 bands, 48 irreducible k-points): 2 s on 4 vCPUs (AMD EPYC).", "Together these used 9.8 vCPU-minutes."]}}